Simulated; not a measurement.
{"film": "amorphous ZrO₂", "guest": "Ga", "charge": "+3", "method": "Plane-wave PAW DFT in our DFT code, at Γ, in fixed periodic cells with one added atom of the guest. Many starts were proposed by a learned potential, and r²SCAN found every structure here, with a cutoff of 330 eV, coarse grids and a held total spin. Energies are single points at those structures, with a free spin and the program's search for lower electronic states, in r²SCAN, r²SCAN+rVV10 and PBEsol at 570 eV, and in HSE06 and DD-PBE0 at 510 eV. (The cutoffs are smooth, and the program's warnings quote their upper ends, 10% higher.) Another method may prefer another site, spin or path than r²SCAN's. DD-PBE0 is PBE0 with 1/ε∞ of exact exchange, here 0.22. A full shell with a wide gap was tested for a magnetic state only in r²SCAN. There is no spin–orbit coupling, and no thermal or zero-point term. A cell's highest filled and lowest empty Kohn–Sham levels are given where they lie at the guest, shifted for its images, which can put them outside the gap.", "cells": "The film is modelled by 6 periodic cells, with no surface, which were chosen from 12 for a low energy and a wide gap. First the learned potential PET-MAD-S 1.6 quenched them from the melt at a median rate of about 70 K/ps, with springs to keep hot anions from pairing. r²SCAN, in an earlier build of our DFT code, then aged each by keeping whichever of over 100 local disturbances lowered it, and r²SCAN+rVV10 relaxed it to zero stress. This record uses 3 of them.", "check_against_measurements": "This film and charge haven't been checked. In the method's main check, which it missed, singly charged ions' barriers in SiO₂ and As₂Se₃ were about a quarter too low. Six looser comparisons were from 56% too low to 31% too high, and four disputed or doubtful measurements were missed by factors of 2 to 9.", "known_errors": "Cells' barriers scatter by a median 21% of their mean. A missed chain leaves a barrier too high, and a missed site too low. Searched twice as hard from another seed, 11 barriers under 2.8 eV moved by a mean of 7% (37% at worst). Higher ones are usually too high: 11 moved by a mean of 12% (39% at worst), mostly downwards. The RPA, at r²SCAN's structures, differed from 113 full shells' barriers by a mean of 4%, and VASP's r²SCAN from 14 barriers by 1%. In cells four times as large, 9 barriers at charge +1 moved by a mean of 1.4%, and 3 other saddles weren't found again. Real films have rarer and deeper traps, and other defects, than a few small cells do.", "film_alone": {"atoms_in_a_cell": {"O": 72, "Zr": 36}, "density_g_per_cm3": 5.51, "r²SCAN_permittivity_at_Γ_as_a_median_of_three_cells": {"static": 21.48, "optical": 4.61}, "gap_at_Γ_eV": {"r²SCAN": 4.1, "r²SCAN+rVV10": 4.09, "PBEsol": 3.59, "HSE06": 5.17, "DD-PBE0": 5.66}}, "definitions": "A cell's barrier is the highest top on the lowest chain of hops found that takes the guest from its lowest site to a site at least 10 Å away, and counts from the lowest site. The search, in r²SCAN, pulled the guest from the low sites in many directions, ran elastic bands between some of them, converged the saddles that mattered, and relaxed to both sides of each. The other methods were run only at the first site and r²SCAN's one or two highest tops, so they can miss their own highest. It's that atom's own barrier, with no field and no other defect. The charge is the whole cell's, and the barrier has no correction for its images. The film's strain energy is that of its atoms as they stand, with the guest taken away, over the untouched film. Its lasting change compares the last site with the first, each emptied and relaxed. Two of the film's atoms count as bonded up to 0.33 Å over their covalent radii's sum, unless both are Si, Ge, B or P and they share two or more N, O or C neighbours. A bond is listed as broken or made only if their distance also changes by over 0.5 Å, and a metal's contacts with metals, Si or Ge aren't listed.", "this_charge's_mean_energy_over_the_stablest_at_mid-gap_eV": {"r²SCAN": 0.0, "HSE06": 0.0}, "mean_barrier_eV": {"r²SCAN": 3.71, "r²SCAN+rVV10": 3.73, "PBEsol": 3.36, "HSE06": 3.64, "DD-PBE0": 3.65}, "methods_spread_percent_of_r²SCAN's": 10, "methods_agree_on_the_cells'_order": false, "rates": {"about": "log₁₀ of the rate a second of such a move, from each method's mean barrier, with an assumed prefactor of 10¹³ a second, no field, and the film and the charge unchanged. An error of 0.2 eV is 1.5 powers of ten at 400 °C.", "100 °C": {"r²SCAN": -37.1, "r²SCAN+rVV10": -37.4, "PBEsol": -32.4, "HSE06": -36.2, "DD-PBE0": -36.3, "r²SCAN's_slowest_and_fastest_cells": [-39.8, -33.2]}, "400 °C": {"r²SCAN": -14.8, "r²SCAN+rVV10": -14.9, "PBEsol": -12.2, "HSE06": -14.3, "DD-PBE0": -14.3, "r²SCAN's_slowest_and_fastest_cells": [-16.3, -12.6]}}, "by_cell": {"cell 1": {"search": "4 paths that a learned potential proposed, 269 pulls and 15 bands met 98 sites and 25 converged saddles, in 9,299 force calls, of which the last 4,910 gained little or nothing.", "barrier_eV": {"r²SCAN": 3.42, "r²SCAN+rVV10": 3.39, "PBEsol": 3.31, "HSE06": 3.67, "DD-PBE0": 3.61}, "r²SCAN": {"lowest_site": {"film's_bonds_changed": {"broken": {"Zr–O": 2}}, "neighbours_Å": "O 1.81, O 1.87, O 1.90, O 1.96, O 2.37", "guest's_Bader_charge_e": 1.95, "cell's_moment_μB": 0, "film's_strain_energy_eV": 4.39, "atoms_within_3.6_Å_of_the_guest_xyz": "O 0.00 1.80 -0.15; O -1.24 -1.39 0.16; O 1.38 -0.96 0.87; O -0.11 -0.14 -1.95; O -1.28 0.74 1.85; Zr 0.28 -3.03 0.46; O -2.73 1.42 -0.47; O 2.45 1.30 1.49; O 0.96 -2.64 -1.50; Zr -2.16 0.55 -2.33; Zr -2.18 -1.14 2.12; Zr -1.56 2.73 0.89; Zr 3.27 -0.12 0.17; O 2.64 1.62 -1.12; O 2.95 -0.84 -1.70; Zr 1.97 0.66 -2.90"}, "highest_top": {"distance_from_the_lowest_site_Å": 10.5, "film's_bonds_changed_since_then": {"broken": {"Zr–O": 3}, "made": {"Zr–O": 3}}, "neighbours_Å": "O 1.83, O 1.92, O 1.92, O 2.05, O 2.45", "guest's_Bader_charge_e": 1.92, "cell's_moment_μB": 0, "film's_strain_energy_eV": 5.85, "atoms_within_3.6_Å_of_the_guest_xyz": "O 1.66 0.43 -0.63; O -0.08 -1.80 0.64; O -1.50 1.19 0.14; O -0.90 -0.93 -1.60; O 0.07 0.01 2.45; O 0.72 2.17 1.14; Zr -1.68 -1.12 2.12; O -0.40 1.76 -2.34; Zr -2.54 0.27 -1.60; Zr -0.47 2.93 -0.58; O -2.88 -0.90 0.35; Zr 2.67 -1.36 -0.98; Zr -0.67 -2.94 -1.07; O 1.28 -2.43 -1.95; Zr 2.76 1.80 0.81; O 2.78 0.44 2.22"}, "hops": [{"top_eV": 3.31, "neighbours_at_the_top_Å": "O 1.81, O 1.89, O 1.96, O 2.16, O 2.28", "next_site_eV": 2.66, "neighbours_there_Å": "O 1.87, O 1.91, O 2.00, O 2.06, O 2.16, O 2.17", "guest_moves_Å": 3.1, "film's_largest_move_Å": 1.0}, {"top_eV": 3.34, "neighbours_at_the_top_Å": "O 1.85, O 1.86, O 1.92, O 1.95, O 2.35", "next_site_eV": 2.39, "neighbours_there_Å": "O 1.84, O 1.86, O 1.90, O 1.90, O 2.05", "guest_moves_Å": 1.9, "film's_largest_move_Å": 1.4, "lesser_sites_passed": 1}, {"top_eV": 2.74, "neighbours_at_the_top_Å": "O 1.82, O 1.88, O 1.90, O 1.95, O 2.01", "next_site_eV": 2.01, "neighbours_there_Å": "O 1.80, O 1.87, O 1.93, O 1.96, O 1.98", "guest_moves_Å": 2.1, "film's_largest_move_Å": 1.2, "lesser_sites_passed": 1}, {"top_eV": 2.97, "top_is": "the highest point of a pull or a band, as no saddle converged", "neighbours_at_the_top_Å": "O 1.76, O 1.78, O 1.82, O 1.98", "next_site_eV": 1.47, "neighbours_there_Å": "O 1.84, O 1.85, O 1.91, O 1.96, O 2.04", "guest_moves_Å": 2.1, "film's_largest_move_Å": 2.2, "lesser_sites_passed": 1}, {"top_eV": 2.08, "neighbours_at_the_top_Å": "O 1.85, O 1.87, O 1.87, O 2.11, O 2.18", "next_site_eV": 1.61, "neighbours_there_Å": "O 1.87, O 1.90, O 1.93, O 1.95, O 2.02", "guest_moves_Å": 1.6, "film's_largest_move_Å": 0.6, "lesser_sites_passed": 1}, {"top_eV": 3.42, "neighbours_at_the_top_Å": "O 1.83, O 1.92, O 1.92, O 2.05, O 2.45", "next_site_eV": 2.29, "neighbours_there_Å": "O 1.86, O 1.88, O 1.95, O 2.00, O 2.02", "guest_moves_Å": 2.9, "film's_largest_move_Å": 0.8, "lesser_sites_passed": 1}], "film's_bonds_changed_at_the_end": {"broken": {"Zr–O": 2}, "made": {"Zr–O": 3}}, "lasting_change_in_the_film_eV": 0.0}}, "cell 2": {"search": "7 paths that a learned potential proposed, 407 pulls and 15 bands met 166 sites and 46 converged saddles, in 17,092 force calls, of which the last 4,635 gained little or nothing. It had gone on from a lower site that was found after it first ended.", "barrier_eV": {"r²SCAN": 3.81, "r²SCAN+rVV10": 3.85, "PBEsol": 3.45, "HSE06": 3.65, "DD-PBE0": 3.66}, "r²SCAN": {"lowest_site": {"film's_bonds_changed": {"broken": {"Zr–O": 5}, "made": {"Zr–O": 5}}, "neighbours_Å": "O 1.83, O 1.93, O 1.96, O 1.98, O 2.44", "guest's_Bader_charge_e": 2.0, "cell's_moment_μB": 0, "film's_strain_energy_eV": 4.74, "atoms_within_3.6_Å_of_the_guest_xyz": "O -1.20 0.14 -1.38; O 0.82 1.05 1.40; O -0.69 -1.52 1.01; O 1.31 -1.31 -0.69; O -1.72 1.57 0.73; O 0.74 2.14 -1.20; Zr 0.44 -3.11 0.27; Zr -0.92 1.73 2.69; Zr -2.29 2.07 -1.28; Zr 1.27 3.08 0.43; O 2.76 -1.42 1.81"}, "highest_top": {"distance_from_the_lowest_site_Å": 8.4, "film's_bonds_changed_since_then": {"broken": {"Zr–O": 10}, "made": {"Zr–O": 7}}, "neighbours_Å": "O 1.84, O 1.86, O 1.95, O 2.00, O 2.11", "guest's_Bader_charge_e": 1.92, "cell's_moment_μB": 0, "film's_strain_energy_eV": 7.65, "atoms_within_3.6_Å_of_the_guest_xyz": "O -1.46 1.12 -0.01; O 1.47 -0.38 1.09; O 1.15 1.05 -1.17; O -0.85 -1.77 0.42; O 0.63 -1.42 -1.42; O 0.67 2.17 1.52; Zr 2.44 1.49 0.46; Zr 1.10 -2.56 0.91; Zr 0.39 -0.06 -2.97; Zr -1.33 2.33 1.79; O -1.72 0.41 2.80; O -0.53 1.80 -2.74; Zr -2.76 -1.73 0.84; Zr -0.92 -2.89 -1.81; O -1.36 -1.22 -3.07"}, "hops": [{"top_eV": 1.4, "neighbours_at_the_top_Å": "O 1.84, O 1.87, O 1.99, O 2.02, O 2.10", "next_site_eV": 0.58, "neighbours_there_Å": "O 1.84, O 1.90, O 1.92, O 1.94, O 1.97", "guest_moves_Å": 2.1, "film's_largest_move_Å": 1.2, "lesser_sites_passed": 1}, {"top_eV": 3.72, "neighbours_at_the_top_Å": "O 1.73, O 1.81, O 1.84, O 1.89", "next_site_eV": 1.61, "neighbours_there_Å": "O 1.73, O 1.84, O 1.85, O 1.85", "guest_moves_Å": 1.2, "film's_largest_move_Å": 3.0, "lesser_sites_passed": 2}, {"top_eV": 2.28, "neighbours_at_the_top_Å": "O 1.74, O 1.76, O 1.87, O 2.39, O 2.47", "next_site_eV": 1.84, "neighbours_there_Å": "O 1.77, O 1.83, O 1.85, O 1.90", "guest_moves_Å": 1.8, "film's_largest_move_Å": 0.6, "lesser_sites_passed": 1}, {"top_eV": 3.48, "neighbours_at_the_top_Å": "O 1.78, O 1.78, O 1.84", "next_site_eV": 2.19, "neighbours_there_Å": "O 1.83, O 1.84, O 1.87, O 2.04, O 2.31", "guest_moves_Å": 3.5, "film's_largest_move_Å": 1.3, "lesser_sites_passed": 4}, {"top_eV": 3.81, "neighbours_at_the_top_Å": "O 1.84, O 1.86, O 1.95, O 2.00, O 2.11", "next_site_eV": 3.27, "neighbours_there_Å": "O 1.82, O 1.88, O 2.03, O 2.04, O 2.04", "guest_moves_Å": 0.9, "film's_largest_move_Å": 1.8, "lesser_sites_passed": 1}, {"top_eV": 3.63, "neighbours_at_the_top_Å": "O 1.78, O 1.85, O 1.88", "next_site_eV": 2.07, "neighbours_there_Å": "O 1.84, O 1.84, O 1.90, O 1.93", "guest_moves_Å": 2.1, "film's_largest_move_Å": 1.0, "lesser_sites_passed": 2}], "film's_bonds_changed_at_the_end": {"broken": {"Zr–O": 3}, "made": {"Zr–O": 3}}, "lasting_change_in_the_film_eV": 0.76}}, "cell 3": {"search": "12 paths that a learned potential proposed, 263 pulls and 15 bands met 159 sites and 42 converged saddles, in 12,259 force calls, of which the last 5,089 gained little or nothing.", "barrier_eV": {"r²SCAN": 3.91, "r²SCAN+rVV10": 3.97, "PBEsol": 3.32, "HSE06": 3.61, "DD-PBE0": 3.67}, "r²SCAN": {"lowest_site": {"film's_bonds_changed": {"broken": {"Zr–O": 25}, "made": {"Zr–O": 23}}, "neighbours_Å": "O 1.86, O 1.87, O 1.95, O 1.98, O 2.27", "guest's_Bader_charge_e": 1.95, "cell's_moment_μB": 0, "film's_strain_energy_eV": 4.95, "atoms_within_3.6_Å_of_the_guest_xyz": "O -1.37 -0.59 -1.11; O -0.18 -0.08 1.86; O 0.92 1.06 -1.35; O 1.27 -1.34 -0.72; O -1.05 2.01 -0.06; O 1.75 1.87 1.22; Zr 0.91 2.84 -0.35; Zr -0.45 -2.28 -2.02; Zr -2.54 1.28 -1.36; Zr 2.47 0.03 -2.15; Zr 1.63 0.57 2.84; O 2.72 -0.84 1.74; O 0.64 -3.13 1.43; O -1.87 -2.53 1.58"}, "highest_top": {"distance_from_the_lowest_site_Å": 4.6, "film's_bonds_changed_since_then": {"broken": {"Zr–O": 26}, "made": {"Zr–O": 26}}, "neighbours_Å": "O 1.81, O 1.90, O 1.93, O 1.97, O 2.12", "guest's_Bader_charge_e": 1.9, "cell's_moment_μB": 0, "film's_strain_energy_eV": 6.25, "atoms_within_3.6_Å_of_the_guest_xyz": "O -0.35 -1.22 1.29; O 0.51 1.64 -0.82; O -1.81 -0.04 -0.67; O 1.86 -0.54 0.35; O 0.15 -1.15 -1.77; Zr -0.21 0.74 -2.56; O -0.96 2.15 1.36; Zr 2.39 1.40 0.29; Zr -1.29 -2.49 -0.49; O 1.64 1.01 2.26; Zr 1.63 -1.25 2.36; Zr -3.43 0.07 0.46; O -2.82 -1.92 0.83; Zr -0.20 1.66 3.13"}, "hops": [{"top_eV": 2.66, "neighbours_at_the_top_Å": "O 1.81, O 1.82, O 1.89, O 1.96", "next_site_eV": 1.07, "neighbours_there_Å": "O 1.82, O 1.89, O 1.90, O 1.91, O 2.29", "guest_moves_Å": 1.4, "film's_largest_move_Å": 1.5, "lesser_sites_passed": 4}, {"top_eV": 2.18, "neighbours_at_the_top_Å": "O 1.77, O 1.80, O 1.82, O 2.12", "next_site_eV": 1.23, "neighbours_there_Å": "O 1.80, O 1.84, O 1.88, O 1.89", "guest_moves_Å": 1.4, "film's_largest_move_Å": 1.5, "lesser_sites_passed": 3}, {"top_eV": 1.82, "neighbours_at_the_top_Å": "O 1.82, O 1.82, O 2.01, O 2.10, O 2.28", "next_site_eV": 1.18, "neighbours_there_Å": "O 1.81, O 1.85, O 1.90, O 1.96", "guest_moves_Å": 1.3, "film's_largest_move_Å": 1.2}, {"top_eV": 3.91, "neighbours_at_the_top_Å": "O 1.81, O 1.90, O 1.93, O 1.97, O 2.12", "next_site_eV": 1.99, "neighbours_there_Å": "O 1.82, O 1.85, O 1.94, O 1.94, O 2.06", "guest_moves_Å": 4.9, "film's_largest_move_Å": 2.6, "lesser_sites_passed": 3}, {"top_eV": 3.45, "top_is": "the highest point of a pull or a band, as no saddle converged", "neighbours_at_the_top_Å": "O 1.78, O 1.80, O 1.82, O 1.87", "next_site_eV": 1.69, "neighbours_there_Å": "O 1.80, O 1.88, O 1.89, O 1.96, O 2.14, O 2.16", "guest_moves_Å": 5.5, "film's_largest_move_Å": 0.9, "lesser_sites_passed": 7}, {"top_eV": 3.29, "neighbours_at_the_top_Å": "O 1.75, O 1.80, O 1.88, O 1.93, O 2.30, Zr 2.59", "next_site_eV": 1.38, "neighbours_there_Å": "O 1.82, O 1.86, O 1.90, O 1.94", "guest_moves_Å": 4.9, "film's_largest_move_Å": 0.6, "lesser_sites_passed": 1}], "film's_bonds_changed_at_the_end": {"broken": {"Zr–O": 24}, "made": {"Zr–O": 26}}, "lasting_change_in_the_film_eV": -0.17}}}, "doubts": ["Some of these results are doubtful; see the notes after them."], "notes_on_the_results": {"doubts": ["In the single step over the highest top in cell 2, one of the film's atoms moves 1.8 Å, and the guest only 0.2 Å. That may be what frees the guest, or a lower chain may avoid it."]}, "run_times": ["further relaxations at one charge, in r²SCAN at the searches' cutoff, in our DFT code, 3 runs (109 atoms): 886 to 1,532 s each on 8 vCPUs (AMD EPYC, Intel Xeon).", "a stretch of the search for hops, in r²SCAN at the searches' cutoff, in our DFT code, 11 runs (109 atoms): 1,110 to 8,648 s each on 16 vCPUs (AMD EPYC, Intel Xeon, Intel Xeon Platinum 8124M).", "searches for saddles and their ends with a learned potential, and not DFT, 8 runs (109 atoms): 319 to 710 s each on one shared H100.", "saddles from proposed paths, in r²SCAN at the searches' cutoff, in our DFT code, 3 runs (109 atoms): 2,449 to 4,667 s each on 8 vCPUs (AMD EPYC, Intel Xeon).", "single points in r²SCAN, with the search for lower states, in our DFT code, 12 runs (108 to 109 atoms): 152 to 599 s each on 8 vCPUs (AMD EPYC, AMD EPYC 9755).", "single points in r²SCAN, then r²SCAN+rVV10, then PBEsol, with the search for lower states, in our DFT code, 8 runs (109 atoms): 122 to 198 s each on 8 vCPUs (AMD EPYC, AMD EPYC 9755).", "single points in HSE06, then DD-PBE0, with the search for lower states, in our DFT code, 8 runs (109 atoms): 15 to 22 s each on one H100.", "relaxations of the film with the guest taken out, in r²SCAN at the searches' cutoff, in our DFT code, 4 runs (108 atoms): 138 to 511 s each on 4 vCPUs (AMD EPYC 9755, Intel Xeon).", "bands that could complete a lower chain, in r²SCAN at the searches' cutoff, in our DFT code, 2 runs (109 atoms): 22 to 43 s each on one H100.", "a stretch of the search for hops, in r²SCAN at the searches' cutoff, in our DFT code, 2 runs (109 atoms): 395 to 465 s each on one H100.", "saddles from proposed paths, in r²SCAN at the searches' cutoff, in our DFT code (109 atoms): 118 s on one H100."]}